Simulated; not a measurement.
{"formula": "BiCoRhO6", "space_group": "P312", "property": "band gap", "method": {"name": "HSE06, without phonons or spin–orbit coupling", "program": "dft", "known_error": "In our tests HSE06 left no gap in two magnets that are measured to have one of about 1 eV or more."}, "notes": ["The calculation keeps the crystal's symmetry, so it could miss a gap that needs orbitals or charges to order, or atoms to pair.", "Spin–orbit coupling, which is left out, can open a gap in a partly filled 4d or 5d shell.", "An atomic sphere holds only a third to three quarters of a 4d or 5d ion's spin.", "The remaining notes are on the crystal's structure and ground state.", "The magnetic orders were compared without spin–orbit coupling, which is strong on Rh, and can change which is lowest.", "r²SCAN+U can choose the wrong magnetic order, or give one to a crystal that really has none."], "caution": "The crystal's structure or ground state is in some doubt; see the notes after the results.", "structure": {"cell": {"a": 5.031, "c": 4.634}, "sites": [["Bi", "1a", 0, 0, 0], ["Co", "1d", "1/3", "2/3", 0.5], ["Rh", "1f", "2/3", "1/3", 0.5], ["O", "6l", 0.0086, 0.372, 0.2732]], "relaxed_in": "r²SCAN+U (U = 2.3 eV on Co)", "starting_structure": "a calculated one from the Alexandria database"}, "values": {"band_gap_eV": 0.0, "sizes_of_the_largest_moments_within_atomic_spheres_μB": {"Rh": 0.67}}, "ground_state": {"method": "r²SCAN+U", "program": "dft", "energy_above_hull_meV_per_atom": 67, "band_gap_eV": 0.0, "band_gap_with_spin_orbit_eV": 0.0, "magnetic_order": "ferromagnetic"}, "notes_on_the_results": {"notes": ["Neither spin has a gap at the Fermi level in HSE06.", "The remaining notes are on the crystal's structure and ground state.", "The crystal comes out as a metal with its U, which suits insulators: a U favours moments, and an order of charges or orbitals that would open a gap can be missed."]}, "run_times": {"this_property": ["HSE06 single point with band energies, 2 runs (9 atoms, 150 k-points, bands at 12 k-points, spin-polarised): 6.3 to 6.4 min each on 16 vCPUs (AMD EPYC).", "PBEsol+U single point, 4 runs (9 atoms, 36 k-points, spin-polarised): 7 to 16 s each on 4 vCPUs (AMD EPYC), summing to 47 s.", "PBEsol+U search for the lowest filling of the orbitals (9 atoms, 36 k-points, spin-polarised, light settings): 1.8 min on 4 vCPUs (AMD EPYC).", "Together these used 3.6 vCPU-hours."]}}